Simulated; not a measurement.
{"material": "amorphous Ge₃₆S₅₀Te₁₄", "nominal_atomic_percent": {"Ge": 36.0, "S": 50.0, "Te": 14.0}, "how_its_cells_were_made": "A learned potential (a NEP) cooled 6 melts of about 100 atoms (starting temperature 1200 K) at 0.7 K/ps, under 0.3 GPa, and another, PET-MAD, annealed them. VASP, in r²SCAN+rVV10 without spin, then relaxed each glass's atoms and volume at 0 K. The melts were cooled under a load, which was chosen to bring six trial glasses near their measured densities. So fast a quench leaves more disorder than a real glass has, and the composition may really crystallise or unmix.", "cell": "Number 1 of 6. One cell's values scatter about the glass's.", "atoms_in_the_cell": {"Ge": 36, "S": 50, "Te": 14}, "structure": {"method": "A learned potential's quench, last relaxed in r²SCAN+rVV10 by our DFT code.", "cubic_cell_side_angstrom": 14.193, "positions_angstrom": {"Ge": [[7.34, 13.01, 6.11], [4.28, 12.48, 13.2], [9.2, 13.92, 8.68], [0.85, 11.64, 4.04], [9.53, 12.18, 12.18], [14.17, 4.19, 1.6], [0.32, 10.43, 8.9], [3.94, 14.18, 0.76], [4.1, 5.8, 4.73], [4.29, 5.69, 8.16], [7.77, 10.65, 9.08], [7.94, 2.31, 6.64], [5.41, 9.18, 7.2], [8.7, 10.33, 2.62], [7.17, 6.99, 9.24], [7.11, 7.03, 3.19], [8.94, 5.05, 11.49], [11.6, 9.93, 10.51], [12.79, 7.56, 8.19], [3.94, 6.42, 11.54], [4.18, 6.27, 1.05], [11.98, 5.82, 3.08], [0.51, 13.02, 6.65], [2.26, 11.68, 1.96], [7.31, 12.9, 0.74], [13.29, 1.64, 7.26], [0.98, 1.39, 11.36], [7.66, 4.55, 0.58], [9.75, 2.03, 12.1], [0.57, 0.76, 0.77], [12.14, 4.64, 6.31], [12.15, 9.62, 2.93], [2.29, 12.28, 11.03], [1.25, 6.89, 13.77], [10.1, 10.13, 13.43], [12.11, 4.07, 9.55]], "S": [[8.74, 6.14, 13.37], [2.07, 11.61, 5.96], [11.16, 9.09, 8.5], [3.33, 4.89, 10.01], [9.04, 11.86, 7.45], [3.44, 4.53, 6.46], [13.63, 13.31, 4.69], [11.07, 4.24, 4.38], [5.76, 7.77, 1.57], [5.62, 11.13, 8.21], [0.42, 12.78, 0.86], [13.88, 9.62, 4.24], [6.24, 11.42, 13.6], [10.93, 7.77, 3.08], [8.04, 8.86, 4.15], [6.42, 5.11, 8.37], [1.09, 4.65, 13.87], [4.09, 13.59, 11.24], [1.98, 7.48, 11.76], [7.81, 3.17, 11.38], [11.05, 4.11, 11.59], [2.43, 11.06, 9.16], [0.01, 5.91, 3.09], [6.26, 6.13, 5.07], [13.77, 9.73, 10.92], [4.55, 5.17, 13.32], [10.62, 11.21, 3.36], [12.02, 6.86, 6.25], [8.7, 9.2, 0.67], [0.53, 8.54, 7.72], [3.86, 7.88, 8.2], [2.91, 7.73, 4.77], [2.55, 7.8, 1.11], [13.17, 2.14, 9.67], [3.43, 13.55, 2.79], [13.26, 6.0, 9.76], [13.19, 11.95, 7.95], [14.12, 3.79, 6.58], [2.54, 1.51, 14.11], [7.21, 11.98, 2.8], [10.33, 8.64, 11.81], [8.57, 5.56, 2.51], [7.53, 8.37, 7.48], [2.79, 10.89, 12.74], [1.25, 0.72, 7.48], [11.24, 12.14, 10.75], [0.39, 13.33, 11.31], [7.01, 0.44, 7.88], [10.7, 3.86, 7.85], [9.24, 6.39, 9.74]], "Te": [[13.13, 1.64, 13.19], [9.81, 2.69, 0.79], [11.69, 4.75, 0.68], [6.81, 1.82, 4.27], [5.93, 8.1, 11.22], [9.18, 0.56, 4.86], [12.94, 7.56, 13.73], [12.75, 10.18, 0.33], [0.16, 2.03, 2.98], [3.71, 4.29, 2.65], [6.29, 1.06, 0.54], [7.59, 13.12, 10.77], [4.58, 9.41, 4.71], [9.82, 13.46, 0.24]]}}, "density": {"method": "The volume that VASP's r²SCAN+rVV10 gave after the learned potential's quench.", "known_error": "It was about 4% under the measured density in 32 chalcogenide glasses and films.", "g_per_cm3": 3.49}, "thermal_conductivity": {"method": "Calculated by the harmonic theory of Allen and Feldman, in r²SCAN+rVV10 without spin, by our plane-wave PAW DFT code. That relaxed the cell's atoms again at its volume, to 0.003 eV/Å, and found its force constants by perturbation theory, at 300 eV and Γ. They were interpolated to 4×4×4 wavevectors, with the long-ranged forces of the Born charges. A mode's diffusivity sums its couplings to the others by the heat flux, and we gave that sum's delta function a Gaussian's standard deviation of 0.52 meV, which is four spacings of the lower half of the modes. The modes have Bose–Einstein statistics, and the structure is frozen at every temperature. Anharmonicity, the long free paths of sound waves, any electrons' heat and a film's interfaces are left out.", "known_error": "It usually reads low, and it failed its check on changes. For about 35 chalcogenide glasses and films at room temperature, it gave a median of about 0.75 of the measured value, and 0.6 to 1.15 for eight in ten. Most bulk selenides read about 0.7, as did Ge₂Sb₂Te₅, the best-measured film, while one laboratory's films and two Te-rich glasses mostly read high. It followed the changes among bulk Ge–Ga–Se glasses, but among like tellurides it did worse than assuming none. Other temperatures are unchecked, and many such glasses soften or crystallise below 600 K.", "at_300_k_w_per_m_k": 0.182, "along_x_y_and_z_at_300_k_w_per_m_k": [0.154, 0.168, 0.223], "by_temperature_w_per_m_k": {"100 K": 0.149, "150 K": 0.165, "200 K": 0.174, "250 K": 0.179, "300 K": 0.182, "400 K": 0.185, "500 K": 0.187, "600 K": 0.188}}, "dielectric_response": {"method": "Perturbation theory in r²SCAN+rVV10 by our DFT code, on one shifted k-point, with the ions' part from the harmonic modes at Γ. One soft mode can dominate that part in a cell.", "known_error": "These weren't checked against measurements, and defect levels in a quenched cell's gap can inflate them. In 99 chalcogenide cells the electronic constant was a median 6% above that of a method in VASP, and the static one 9%.", "electronic_dielectric_constant": 6.28, "static_dielectric_constant": 10.3, "mean_born_charges_e": {"Ge": 2.35, "S": -1.55, "Te": -0.52}}, "run_times": ["r²SCAN+rVV10 relaxation, perturbation theory with a field and Allen–Feldman sums in our DFT code (100 atoms): 678 s on 16 vCPUs (AMD EPYC)."]}